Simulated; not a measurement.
{"formula": "C4H6CuO5", "space_group": "Pmn2_1", "property": "infrared spectrum", "method": {"name": "r²SCAN+rVV10, from the harmonic vibrations at Γ and the Born charges, with those charges from Berry phases, and with the electronic permittivity in HSE06", "program": "dft", "known_error": "In our tests of r²SCAN on 200 measured infrared and Raman lines of 41 crystals, half of the frequencies were within 1.6% and nine in ten within 7%, soft ones worst, but no intensity was compared with a measurement; none of those tests was on a magnet."}, "notes": ["In our tests HSE06's electronic permittivity was 5% below the measured one in MnO, and 7 to 25% below PBEsol+U's in four oxides.", "By symmetry, the optical modes are 21A2, seen in Raman spectra alone; and 26A1 + 20B1 + 26B2, seen in both Raman and infrared spectra.", "Only a few kinds of bond are examined in naming a mode's motion, so it may also stretch others.", "The lines are at their harmonic, transverse frequencies. Stability away from Γ wasn't calculated. Intensities are areas, averaged over directions and for a mole of the formula as it's written. A relative one has the largest as 100, and is null where symmetry forbids the line. Brackets give the direction of the field that is absorbed. Only the main shares of the kinetic energy are given.", "Harmonic stretches of bonds to H lie several per cent above the real ones.", "The remaining notes are on the crystal's structure and ground state.", "r²SCAN binds monovalent Cu in oxides too weakly against divalent Cu and the metal, by about 0.1 eV for each Cu atom in our test against measurement. So it makes Cu₂O unstable against CuO and Cu, though the real one is stable.", "Without a U, the gap in r²SCAN+rVV10 of a compound with moments on an open d shell can be several times too narrow.", "r²SCAN+rVV10 can choose the wrong magnetic order, or give one to a crystal that really has none."], "caution": "Some of these results are doubtful; see the notes after them.", "values": {"infrared_active_lines": 72, "strongest_line_cm-1": 1568, "its_intensity_km_per_mol": 1423, "total_intensity_km_per_mol": 7017, "highest_polar_longitudinal_frequency_cm-1": 3613, "lines": [{"frequency_cm-1": 73, "symmetry": "A2", "relative_intensity": null, "raman_active": true, "kinetic_energy": "O 52%, C 26%, Cu 17%"}, {"frequency_cm-1": 100, "symmetry": "A1 (∥ c)", "relative_intensity": 0, "raman_active": true, "kinetic_energy": "O 44%, Cu 36%, C 17%"}, {"frequency_cm-1": 104, "symmetry": "B1 (∥ a)", "relative_intensity": 0, "raman_active": true, "kinetic_energy": "O 93%", "motion": "bends C₄H₄O₄ groups"}, {"frequency_cm-1": 107, "symmetry": "A2", "relative_intensity": null, "raman_active": true, "kinetic_energy": "O 80%"}, {"frequency_cm-1": 109, "symmetry": "B2 (∥ b)", "relative_intensity": 0, "raman_active": true, "kinetic_energy": "O 45%, Cu 41%"}, {"frequency_cm-1": 145, "symmetry": "A1 (∥ c)", "relative_intensity": 0, "raman_active": true, "kinetic_energy": "O 58%, Cu 24%", "motion": "shifts H₂O groups"}, {"frequency_cm-1": 149, "symmetry": "B2 (∥ b)", "relative_intensity": 0, "raman_active": true, "kinetic_energy": "O 62%, Cu 16%", "motion": "shifts H₂O groups"}, {"frequency_cm-1": 165, "symmetry": "B2 (∥ b)", "relative_intensity": 0, "raman_active": true, "kinetic_energy": "C 53%, Cu 22%, H 17%"}, {"frequency_cm-1": 166, "symmetry": "A2", "relative_intensity": null, "raman_active": true, "kinetic_energy": "O 73%", "motion": "shifts H₂O groups"}, {"frequency_cm-1": 168, "symmetry": "B1 (∥ a)", "relative_intensity": 0, "raman_active": true, "kinetic_energy": "O 43%, C 35%", "motion": "turns C₄H₄O₄ groups"}, {"frequency_cm-1": 173, "symmetry": "A1 (∥ c)", "relative_intensity": 0, "raman_active": true, "kinetic_energy": "C 54%, O 20%, H 19%"}, {"frequency_cm-1": 183, "symmetry": "B1 (∥ a)", "relative_intensity": 0, "raman_active": true, "kinetic_energy": "O 79%, C 15%", "motion": "turns C₄H₄O₄ groups"}, {"frequency_cm-1": 187, "symmetry": "B2 (∥ b)", "relative_intensity": 0, "raman_active": true, "kinetic_energy": "O 65%, C 17%"}, {"frequency_cm-1": 201, "symmetry": "A1 (∥ c)", "relative_intensity": 0, "raman_active": true, "kinetic_energy": "O 66%, Cu 17%"}, {"frequency_cm-1": 210, "symmetry": "B1 (∥ a)", "relative_intensity": 0, "raman_active": true, "kinetic_energy": "O 74%, H 16%", "motion": "shifts H₂O groups"}, {"frequency_cm-1": 219, "symmetry": "A2", "relative_intensity": null, "raman_active": true, "kinetic_energy": "O 68%, C 19%", "motion": "bends C₄H₄O₄ groups"}, {"frequency_cm-1": 227, "symmetry": "A1 (∥ c)", "relative_intensity": 9, "raman_active": true, "kinetic_energy": "O 59%, Cu 30%", "motion": "stretches Cu–O"}, {"frequency_cm-1": 227, "symmetry": "A2", "relative_intensity": null, "raman_active": true, "kinetic_energy": "O 55%, C 19%, Cu 17%"}, {"frequency_cm-1": 231, "symmetry": "B2 (∥ b)", "relative_intensity": 0, "raman_active": true, "kinetic_energy": "O 95%", "motion": "shifts H₂O groups"}, {"frequency_cm-1": 239, "symmetry": "A1 (∥ c)", "relative_intensity": 0, "raman_active": true, "kinetic_energy": "O 71%, C 21%"}, {"frequency_cm-1": 257, "symmetry": "B2 (∥ b)", "relative_intensity": 0, "raman_active": true, "kinetic_energy": "O 77%"}, {"frequency_cm-1": 263, "symmetry": "A1 (∥ c)", "relative_intensity": 2, "raman_active": true, "kinetic_energy": "O 58%, Cu 34%"}, {"frequency_cm-1": 269, "symmetry": "A2", "relative_intensity": null, "raman_active": true, "kinetic_energy": "O 34%, C 30%, Cu 24%"}, {"frequency_cm-1": 281, "symmetry": "B2 (∥ b)", "relative_intensity": 0, "raman_active": true, "kinetic_energy": "Cu 45%, O 26%, C 25%"}, {"frequency_cm-1": 295, "symmetry": "A2", "relative_intensity": null, "raman_active": true, "kinetic_energy": "H 96%", "motion": "bends C₄H₄O₄ groups"}, {"frequency_cm-1": 299, "symmetry": "B1 (∥ a)", "relative_intensity": 0, "raman_active": true, "kinetic_energy": "H 93%", "motion": "bends C₄H₄O₄ groups"}, {"frequency_cm-1": 316, "symmetry": "B1 (∥ a)", "relative_intensity": 2, "raman_active": true, "kinetic_energy": "O 41%, Cu 28%, C 22%"}, {"frequency_cm-1": 356, "symmetry": "A1 (∥ c)", "relative_intensity": 0, "raman_active": true, "kinetic_energy": "O 43%, C 38%", "motion": "bends C₄H₄O₄ groups"}, {"frequency_cm-1": 363, "symmetry": "B2 (∥ b)", "relative_intensity": 0, "raman_active": true, "kinetic_energy": "O 47%, C 42%", "motion": "bends C₄H₄O₄ groups"}, {"frequency_cm-1": 374, "symmetry": "B1 (∥ a)", "relative_intensity": 7, "raman_active": true, "kinetic_energy": "C 34%, O 30%, Cu 20%", "motion": "bends C₄H₄O₄ groups"}, {"frequency_cm-1": 398, "symmetry": "A2", "relative_intensity": null, "raman_active": true, "kinetic_energy": "O 51%, C 24%", "motion": "bends C₄H₄O₄ groups"}, {"frequency_cm-1": 411, "symmetry": "A1 (∥ c)", "relative_intensity": 0, "raman_active": true, "kinetic_energy": "O 62%, C 27%", "motion": "bends C₄H₄O₄ groups"}, {"frequency_cm-1": 418, "symmetry": "B2 (∥ b)", "relative_intensity": 1, "raman_active": true, "kinetic_energy": "O 54%, C 23%", "motion": "bends C₄H₄O₄ groups"}, {"frequency_cm-1": 490, "symmetry": "B1 (∥ a)", "relative_intensity": 0, "raman_active": true, "kinetic_energy": "H 48%, O 43%"}, {"frequency_cm-1": 493, "symmetry": "A2", "relative_intensity": null, "raman_active": true, "kinetic_energy": "H 85%", "motion": "turns H₂O groups"}, {"frequency_cm-1": 505, "symmetry": "B1 (∥ a)", "relative_intensity": 4, "raman_active": true, "kinetic_energy": "H 54%, O 40%"}, {"frequency_cm-1": 513, "symmetry": "A2", "relative_intensity": null, "raman_active": true, "kinetic_energy": "O 71%, H 16%", "motion": "bends C₄H₄O₄ groups"}, {"frequency_cm-1": 582, "symmetry": "B2 (∥ b)", "relative_intensity": 10, "raman_active": true, "kinetic_energy": "O 49%, C 37%", "motion": "bends C₄H₄O₄ groups"}, {"frequency_cm-1": 586, "symmetry": "A1 (∥ c)", "relative_intensity": 0, "raman_active": true, "kinetic_energy": "O 48%, C 34%, H 17%", "motion": "bends C₄H₄O₄ groups"}, {"frequency_cm-1": 610, "symmetry": "A1 (∥ c)", "relative_intensity": 2, "raman_active": true, "kinetic_energy": "H 42%, O 34%, C 22%", "motion": "bends C₄H₄O₄ groups"}, {"frequency_cm-1": 626, "symmetry": "B2 (∥ b)", "relative_intensity": 0, "raman_active": true, "kinetic_energy": "O 55%, C 31%", "motion": "bends C₄H₄O₄ groups"}, {"frequency_cm-1": 632, "symmetry": "A1 (∥ c)", "relative_intensity": 16, "raman_active": true, "kinetic_energy": "H 48%, O 33%, C 17%"}, {"frequency_cm-1": 642, "symmetry": "B1 (∥ a)", "relative_intensity": 2, "raman_active": true, "kinetic_energy": "C 58%, H 26%, O 16%", "motion": "bends C₄H₄O₄ groups"}, {"frequency_cm-1": 647, "symmetry": "A2", "relative_intensity": null, "raman_active": true, "kinetic_energy": "C 66%, O 18%, H 15%", "motion": "bends C₄H₄O₄ groups"}, {"frequency_cm-1": 649, "symmetry": "B2 (∥ b)", "relative_intensity": 19, "raman_active": true, "kinetic_energy": "H 82%", "motion": "turns H₂O groups"}, {"frequency_cm-1": 658, "symmetry": "A2", "relative_intensity": null, "raman_active": true, "kinetic_energy": "H 76%", "motion": "turns H₂O groups"}, {"frequency_cm-1": 673, "symmetry": "B1 (∥ a)", "relative_intensity": 14, "raman_active": true, "kinetic_energy": "H 64%, O 17%, C 17%", "motion": "turns H₂O groups"}, {"frequency_cm-1": 738, "symmetry": "A2", "relative_intensity": null, "raman_active": true, "kinetic_energy": "O 47%, C 29%, H 24%", "motion": "bends C₄H₄O₄ groups"}, {"frequency_cm-1": 752, "symmetry": "B1 (∥ a)", "relative_intensity": 2, "raman_active": true, "kinetic_energy": "O 48%, C 27%, H 24%", "motion": "bends C₄H₄O₄ groups"}, {"frequency_cm-1": 838, "symmetry": "A1 (∥ c)", "relative_intensity": 2, "raman_active": true, "kinetic_energy": "C 66%, H 21%", "motion": "bends C₄H₄O₄ groups"}, {"frequency_cm-1": 840, "symmetry": "B2 (∥ b)", "relative_intensity": 0, "raman_active": true, "kinetic_energy": "C 65%, H 18%, O 17%", "motion": "bends C₄H₄O₄ groups"}, {"frequency_cm-1": 889, "symmetry": "A1 (∥ c)", "relative_intensity": 0, "raman_active": true, "kinetic_energy": "O 61%, C 28%"}, {"frequency_cm-1": 890, "symmetry": "B2 (∥ b)", "relative_intensity": 0, "raman_active": true, "kinetic_energy": "O 60%, C 28%"}, {"frequency_cm-1": 921, "symmetry": "B1 (∥ a)", "relative_intensity": 4, "raman_active": true, "kinetic_energy": "O 39%, C 35%, H 26%"}, {"frequency_cm-1": 921, "symmetry": "A2", "relative_intensity": null, "raman_active": true, "kinetic_energy": "O 38%, C 35%, H 26%"}, {"frequency_cm-1": 1045, "symmetry": "B2 (∥ b)", "relative_intensity": 0, "raman_active": true, "kinetic_energy": "H 51%, C 43%", "motion": "bends C₄H₄O₄ groups"}, {"frequency_cm-1": 1048, "symmetry": "A1 (∥ c)", "relative_intensity": 0, "raman_active": true, "kinetic_energy": "H 50%, C 43%", "motion": "bends C₄H₄O₄ groups"}, {"frequency_cm-1": 1100, "symmetry": "B1 (∥ a)", "relative_intensity": 4, "raman_active": true, "kinetic_energy": "H 61%, C 27%", "motion": "bends C₄H₄O₄ groups"}, {"frequency_cm-1": 1104, "symmetry": "A2", "relative_intensity": null, "raman_active": true, "kinetic_energy": "H 62%, C 27%", "motion": "bends C₄H₄O₄ groups"}, {"frequency_cm-1": 1140, "symmetry": "A1 (∥ c)", "relative_intensity": 2, "raman_active": true, "kinetic_energy": "C 68%, H 27%", "motion": "stretches C–C antisymmetrically"}, {"frequency_cm-1": 1144, "symmetry": "B2 (∥ b)", "relative_intensity": 1, "raman_active": true, "kinetic_energy": "C 68%, H 27%", "motion": "stretches C–C antisymmetrically"}, {"frequency_cm-1": 1241, "symmetry": "B1 (∥ a)", "relative_intensity": 3, "raman_active": true, "kinetic_energy": "H 60%, C 38%", "motion": "bends C₄H₄O₄ groups"}, {"frequency_cm-1": 1242, "symmetry": "A2", "relative_intensity": null, "raman_active": true, "kinetic_energy": "H 61%, C 37%", "motion": "bends C₄H₄O₄ groups"}, {"frequency_cm-1": 1314, "symmetry": "A1 (∥ c)", "relative_intensity": 1, "raman_active": true, "kinetic_energy": "H 67%, C 28%", "motion": "bends C₄H₄O₄ groups"}, {"frequency_cm-1": 1315, "symmetry": "B2 (∥ b)", "relative_intensity": 2, "raman_active": true, "kinetic_energy": "H 69%, C 27%", "motion": "bends C₄H₄O₄ groups"}, {"frequency_cm-1": 1336, "symmetry": "B1 (∥ a)", "relative_intensity": 25, "raman_active": true, "kinetic_energy": "C 57%, O 42%", "motion": "stretches C–O symmetrically"}, {"frequency_cm-1": 1351, "symmetry": "A2", "relative_intensity": null, "raman_active": true, "kinetic_energy": "C 58%, O 41%", "motion": "stretches C–O symmetrically"}, {"frequency_cm-1": 1393, "symmetry": "B2 (∥ b)", "relative_intensity": 0, "raman_active": true, "kinetic_energy": "H 74%, C 24%", "motion": "bends C₄H₄O₄ groups"}, {"frequency_cm-1": 1396, "symmetry": "A1 (∥ c)", "relative_intensity": 2, "raman_active": true, "kinetic_energy": "H 77%, C 22%", "motion": "bends C₄H₄O₄ groups"}, {"frequency_cm-1": 1449, "symmetry": "A1 (∥ c)", "relative_intensity": 9, "raman_active": true, "kinetic_energy": "C 62%, O 34%", "motion": "stretches C–O symmetrically"}, {"frequency_cm-1": 1459, "symmetry": "B2 (∥ b)", "relative_intensity": 24, "raman_active": true, "kinetic_energy": "C 60%, O 32%", "motion": "stretches C–O symmetrically"}, {"frequency_cm-1": 1479, "symmetry": "B2 (∥ b)", "relative_intensity": 4, "raman_active": true, "kinetic_energy": "H 95%", "motion": "bends C₄H₄O₄ groups"}, {"frequency_cm-1": 1479, "symmetry": "A1 (∥ c)", "relative_intensity": 0, "raman_active": true, "kinetic_energy": "H 96%", "motion": "bends C₄H₄O₄ groups"}, {"frequency_cm-1": 1491, "symmetry": "A2", "relative_intensity": null, "raman_active": true, "kinetic_energy": "H 91%", "motion": "bends C₄H₄O₄ groups"}, {"frequency_cm-1": 1493, "symmetry": "B1 (∥ a)", "relative_intensity": 0, "raman_active": true, "kinetic_energy": "H 90%", "motion": "bends C₄H₄O₄ groups"}, {"frequency_cm-1": 1530, "symmetry": "A2", "relative_intensity": null, "raman_active": true, "kinetic_energy": "C 68%, O 26%", "motion": "stretches C–O antisymmetrically"}, {"frequency_cm-1": 1554, "symmetry": "B1 (∥ a)", "relative_intensity": 63, "raman_active": true, "kinetic_energy": "C 66%, O 26%", "motion": "stretches C–O antisymmetrically"}, {"frequency_cm-1": 1568, "symmetry": "A1 (∥ c)", "relative_intensity": 100, "raman_active": true, "kinetic_energy": "C 71%, O 26%", "motion": "stretches C–O antisymmetrically"}, {"frequency_cm-1": 1625, "symmetry": "B2 (∥ b)", "relative_intensity": 20, "raman_active": true, "kinetic_energy": "C 67%, O 28%", "motion": "stretches C–O antisymmetrically"}, {"frequency_cm-1": 1646, "symmetry": "A1 (∥ c)", "relative_intensity": 2, "raman_active": true, "kinetic_energy": "H 93%", "motion": "bends H₂O groups"}, {"frequency_cm-1": 1653, "symmetry": "B2 (∥ b)", "relative_intensity": 4, "raman_active": true, "kinetic_energy": "H 90%", "motion": "bends H₂O groups"}, {"frequency_cm-1": 3000, "symmetry": "A1 (∥ c)", "relative_intensity": 3, "raman_active": true, "kinetic_energy": "H 93%", "motion": "stretches C–H"}, {"frequency_cm-1": 3001, "symmetry": "B2 (∥ b)", "relative_intensity": 2, "raman_active": true, "kinetic_energy": "H 93%", "motion": "stretches C–H"}, {"frequency_cm-1": 3045, "symmetry": "A1 (∥ c)", "relative_intensity": 0, "raman_active": true, "kinetic_energy": "H 97%", "motion": "stretches C–H symmetrically"}, {"frequency_cm-1": 3046, "symmetry": "B2 (∥ b)", "relative_intensity": 2, "raman_active": true, "kinetic_energy": "H 97%", "motion": "stretches C–H symmetrically"}, {"frequency_cm-1": 3123, "symmetry": "A1 (∥ c)", "relative_intensity": 0, "raman_active": true, "kinetic_energy": "H 91%", "motion": "stretches C–H antisymmetrically"}, {"frequency_cm-1": 3123, "symmetry": "B2 (∥ b)", "relative_intensity": 0, "raman_active": true, "kinetic_energy": "H 91%", "motion": "stretches C–H antisymmetrically"}, {"frequency_cm-1": 3132, "symmetry": "B1 (∥ a)", "relative_intensity": 0, "raman_active": true, "kinetic_energy": "H 91%", "motion": "stretches C–H antisymmetrically"}, {"frequency_cm-1": 3133, "symmetry": "A2", "relative_intensity": null, "raman_active": true, "kinetic_energy": "H 91%", "motion": "stretches C–H antisymmetrically"}, {"frequency_cm-1": 3546, "symmetry": "A1 (∥ c)", "relative_intensity": 11, "raman_active": true, "kinetic_energy": "H 96%", "motion": "stretches O–H symmetrically"}, {"frequency_cm-1": 3552, "symmetry": "B2 (∥ b)", "relative_intensity": 17, "raman_active": true, "kinetic_energy": "H 96%", "motion": "stretches O–H symmetrically"}, {"frequency_cm-1": 3591, "symmetry": "B1 (∥ a)", "relative_intensity": 86, "raman_active": true, "kinetic_energy": "H 92%", "motion": "stretches O–H antisymmetrically"}, {"frequency_cm-1": 3595, "symmetry": "A2", "relative_intensity": null, "raman_active": true, "kinetic_energy": "H 92%", "motion": "stretches O–H antisymmetrically"}]}, "structure": {"cell": {"a": 7.031, "b": 6.029, "c": 6.579}, "sites": [["Cu", "2a", 0, 0.0851, 0], ["H", "2a", 0, 0.4732, 0.5446], ["H", "2a", 0, 0.5861, 0.0872], ["H", "4b", 0.1103, 0.8575, 0.7054], ["H", "4b", 0.1264, 0.3275, 0.3547], ["C", "2a", 0, 0.427, 0.3843], ["C", "2a", 0, 0.631, 0.2492], ["C", "4b", 0.1769, 0.7748, 0.275], ["O", "2a", 0, 0.8006, 0.7784], ["O", "4b", 0.1958, 0.9478, 0.1667], ["O", "4b", 0.2005, 0.2842, 0.9028]], "relaxed_in": "r²SCAN+rVV10", "starting_structure": "a measured one from the Crystallography Open Database"}, "ground_state": {"method": "r²SCAN+rVV10", "program": "dft", "energy_above_hull_meV_per_atom": 114, "magnetic_order": "ferromagnetic", "kind_of_order_is_decided_in_this_method": false}, "notes_on_the_results": {"notes": ["The second strongest line, at 3591 cm⁻¹, is 86% as strong as the strongest, so a small error could make them change places.", "The Born charges, as means over directions and each element's atoms, are 1.96 for Cu, 0.23 for H, 0.78 for C and −1.29 for O. A line's dipole needn't follow from the mean Born charges, since their principal values run from 1.35 to 2.33 for Cu, from −0.13 to 0.93 for H, from −0.85 to 3.11 for C and from −2.76 to −0.46 for O.", "The remaining notes are on the crystal's structure and ground state.", "Its volume ends 5% smaller than in the measured structure from which it began. The calculation leaves out thermal and zero-point expansion.", "The magnetic order is undecided, since the lowest states are too close to rank with confidence."]}, "run_times": {"this_property": ["r²SCAN+rVV10 finite-difference Γ-point phonons with their ground state (32 atoms, 54 k-points, spin-polarised): 13 min on 16 vCPUs (Intel Xeon).", "r²SCAN+rVV10 single point with Berry-phase polarisation, 55 runs (32 atoms, 100 k-points, spin-polarised): 14 to 62 s each on 16 vCPUs, summing to 23 min.", "HSE06 single point (32 atoms, 3×3×3 k-mesh, spin-polarised): 34 s on 16 vCPUs (AMD EPYC).", "HSE06 DFPT permittivity and Born charges with their ground state (32 atoms, 3×3×3 k-mesh, further k-points of its own for the field's response, spin-polarised): 2.1 min on 32 vCPUs (AMD EPYC).", "Together these used 11 vCPU-hours."]}}